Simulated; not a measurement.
{"formula": "Rb3PuO4(OH)2·H2O", "space_group": "P2_1/c", "property": "orbital make-up of the electronic states", "method": {"name": "r²SCAN+U (U = 1 eV on Pu), with Löwdin's projections of the states", "program": "dft", "known_error": "We haven't tested it with a U on an f shell, and without a U another choice of orbitals often changes a share by 10 to 60% of itself, and typically moves a centre by 0.1 eV, or by 0.3 for an early metal's d and 0.7 for a metal's p."}, "notes": ["The DFT code projects the states on free atoms' orbitals, made orthogonal by Löwdin's method, and our own script averages over energy, so counts and shares are approximate.", "A shell's centre is the mean energy of the middle 80% of its filled states, over all its element's atoms, and its marks are the means around their 10% and 90% points. Its count includes its share of the bonds, so a formally empty shell has one too.", "What a shell has below the lowest energy that is counted, as in the 2s bands of N, O and F, is left out, so its count can be short.", "Energies are from the valence-band top, and states are counted down to −12 eV, or −17 for Rb 4p. A shell may have gaps between its marks, so its centre is a mean and needn't be a level. Weight in a distant band can pull a mark far out, and the centre too.", "The U lowers the filled states of the shell that it acts on and raises the empty ones, so these figures depend on its size.", "In reality the 5f states of Pu are much changed by spin–orbit coupling and by correlation, which are left out, so their figures are only a rough guide.", "The shares of the highest filled and the lowest empty state are means over any states that are degenerate with them. Those within 0.3 eV can differ, since a flatter band nearby can outweigh that state.", "The rest of the states lies in shells that aren't named, such as most elements' outer s, or in no orbital, as between the atoms. Most metals' empty p shells aren't projected on, so their neighbours' counts and shares take in part of that weight.", "The d shell of Pu is wide enough to take in part of the neighbours' states, so its weight in the filled states can be too high.", "These states are calculated without spin–orbit coupling, which would split Rb 4p.", "The remaining notes are on the crystal's structure and ground state.", "With spin–orbit coupling a gap in r²SCAN+U is usually too narrow, so it needn't be nearer the real one than the gap without.", "r²SCAN+U can choose the wrong magnetic order, or give one to a crystal that really has none."], "caution": "The crystal's structure or ground state is in some doubt; see the notes after the results.", "structure": {"cell": {"a": 6.418, "b": 11.245, "c": 13.504, "beta": 116.8}, "sites": [["Rb", "4e", 0.0092, 0.2206, 0.2439], ["Rb", "4e", 0.2612, 0.6222, 0.0537], ["Rb", "4e", 0.4584, 0.5397, 0.632], ["Pu", "4e", 0.3707, 0.2053, 0.5923], ["O", "4e", 0.0465, 0.1663, 0.0088], ["O", "4e", 0.0613, 0.0191, 0.8622], ["O", "4e", 0.1994, 0.1094, 0.6417], ["O", "4e", 0.2588, 0.1168, 0.4597], ["O", "4e", 0.3134, 0.5736, 0.8234], ["O", "4e", 0.4583, 0.6983, 0.457], ["O", "4e", 0.4852, 0.2089, 0.2259], ["H", "4e", 0.0137, 0.1123, 0.056], ["H", "4e", 0.0611, 0.0776, 0.9185], ["H", "4e", 0.0802, 0.5399, 0.708], ["H", "4e", 0.2988, 0.5134, 0.8712]], "relaxed_in": "r²SCAN+U (U = 1 eV on Pu)", "starting_structure": "a calculated one from the Materials Project"}, "values": {"filled_shells": {"Rb 4p": {"electrons_per_atom": 6.0, "centre_eV": -9.11, "lower_mark_eV": -9.3, "upper_mark_eV": -8.9}, "Pu 6d": {"electrons_per_atom": 1.7, "centre_eV": -3.09, "lower_mark_eV": -6.1, "upper_mark_eV": -2.3}, "Pu 5f": {"electrons_per_atom": 4.8, "centre_eV": -1.54, "lower_mark_eV": -2.9, "upper_mark_eV": -0.3}, "O 2p": {"electrons_per_atom": 4.7, "centre_eV": -2.13, "lower_mark_eV": -5.0, "upper_mark_eV": -0.4}, "H 1s": {"electrons_per_atom": 0.3, "centre_eV": -5.8, "lower_mark_eV": -7.1, "upper_mark_eV": -3.9}}, "shares_within_0.3_eV_of_the_valence_band_top_percent": {"O 2p": 68, "Pu 5f": 23, "the rest": 9}, "shares_within_0.3_eV_of_the_conduction_band_bottom_percent": {"Pu 5f": 76, "O 2p": 20, "the rest": 4}, "shares_of_the_highest_filled_state_percent": {"O 2p": 69, "Pu 5f": 22, "the rest": 9}, "shares_of_the_lowest_empty_state_percent": {"Pu 5f": 78, "O 2p": 18, "the rest": 4}, "other_spins_edge_below_the_valence_band_top_eV": 0.25, "other_spins_edge_above_the_conduction_band_bottom_eV": 0.09, "top_and_bottom_have_opposite_spins": true}, "ground_state": {"method": "r²SCAN+U", "program": "dft", "energy_above_hull_meV_per_atom": 0, "magnetic_order": "ferromagnetic", "kind_of_order_is_decided_in_this_method": false}, "notes_on_the_results": {"notes": ["The highest energy at which Rb 4p holds most of the states is −8.77 eV, and the next band begins 1.65 eV above that.", "The remaining notes are on the crystal's structure and ground state.", "The ground state's moments on plutonium are the spins alone, without the orbital moments that spin–orbit coupling brings. The real moments on plutonium, and their order, may be quite different, or they may vanish.", "The magnetic order is undecided, since the lowest states are too close to rank with confidence.", "The electrons with a U may settle in several states, and this is the lowest that a search found in this cell.", "The ground state's band edges weren't searched for again with spin–orbit coupling, so its gap with that may be too wide."]}, "run_times": {"this_property": ["r²SCAN+U single point with density of states (60 atoms, 36 k-points, 225-point k-mesh for the density of states, spin-polarised): 6.7 min on 16 vCPUs (AMD EPYC)."]}}